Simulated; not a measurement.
{"formula": "Tl2MnUTe4", "space_group": "P2/m", "property": "band gap", "method": {"name": "HSE06, without phonons or spin–orbit coupling", "program": "dft", "known_error": "We have no test on such magnets, and in our tests on four magnetic dioxides of actinides HSE06 missed the measured gap by 0.3 eV on average."}, "notes": ["The least direct gap is taken within one spin.", "Spin–orbit coupling, which is left out, may narrow or close this gap.", "In our tests on 202 insulators with thallium, it took 0.15 eV off the gap in the median, and up to 1.0.", "HSE06 can hold up moments and open a false gap in a compound that is really a metal, as many with one d electron or a mixed valence are.", "HSE06 with spin–orbit coupling isn't set up here for magnets.", "Coordinates of k are in the reciprocal axes of the conventional cell.", "The remaining notes are on the crystal's structure and ground state.", "A partly filled 5f shell has several states in r²SCAN, and a calculation can end in one that is up to 0.1 eV per atom above the lowest, with another gap and another ranking of the magnetic orders. In our tests, r²SCAN's volumes for metals with moments on uranium ran from 4% too small to 7% too large.", "DFT can miss strong correlation in the 5f bands of uranium, so the real states at the Fermi level may be quite different.", "r²SCAN+rVV10 can give a metal moments that are too large, or that the real one lacks, and can choose the wrong order."], "caution": "The crystal's structure or ground state is in some doubt; see the notes after the results.", "structure": {"cell": {"a": 7.405, "b": 4.341, "c": 8.463, "beta": 107.24}, "sites": [["Tl", "1a", 0, 0, 0], ["Tl", "1e", 0.5, 0.5, 0], ["Mn", "1f", 0, 0.5, 0.5], ["U", "1g", 0.5, 0, 0.5], ["Te", "2m", 0.2234, 0, 0.7025], ["Te", "2n", 0.2547, 0.5, 0.2843]], "relaxed_in": "r²SCAN+rVV10", "starting_structure": "a calculated one from the Alexandria database"}, "values": {"band_gap_eV": 0.61, "gap_type": "between opposite spins", "valence_top_at": "zone-boundary point k = (0, 0, 0.5)", "conduction_bottom_at": "zone-boundary point k = (0, 0.5, 0)", "least_direct_gap_eV": 0.94, "least_direct_gap_at": "zone-boundary point k = (0, 0.5, 0)", "band_gap_with_spin_orbit_eV": null}, "ground_state": {"method": "r²SCAN+rVV10", "program": "dft", "energy_above_hull_meV_per_atom": 27, "band_gap_eV": 0.0, "band_gap_with_spin_orbit_eV": 0.0, "magnetic_order": "ferromagnetic", "kind_of_order_is_decided_in_this_method": false}, "notes_on_the_results": {"notes": ["The valence top is in the minority spin, and the conduction bottom in the other.", "The structure was relaxed as a metal's, since r²SCAN+rVV10 leaves it no gap.", "The remaining notes are on the crystal's structure and ground state.", "The ground state's moments on uranium are the spins alone, without the orbital moments that spin–orbit coupling brings. The real moments on uranium, and their order, may be quite different, and in many such metals they vanish.", "The magnetic order is undecided, since the lowest states are too close to rank with confidence."]}, "run_times": {"this_property": ["HSE06 single point with band energies, 2 runs (8 atoms, 72 k-points, spin-polarised): 22 min (bands at 5 k-points) and 26 min (bands at 9 k-points) on 16 vCPUs (Intel Xeon).", "HSE06 single point with band energies (8 atoms, 72 k-points, bands at 9 k-points, spin-polarised): 23 min on 32 vCPUs (Intel Xeon).", "PBEsol+U single point, 2 runs (8 atoms, 12 k-points, spin-polarised): 16 to 42 s each on 4 vCPUs (Intel Xeon).", "PBEsol+U search for the lowest filling of the orbitals (8 atoms, 12 k-points, spin-polarised, light settings): 52 s on 4 vCPUs (Intel Xeon).", "Together these used 26 vCPU-hours."]}}